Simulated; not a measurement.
{"formula": "Ti2MnFe", "space_group": "Fm-3m", "property": "magnetocrystalline anisotropy and orbital moments", "method": {"name": "r²SCAN with spin–orbit coupling, by second variation with a local stand-in for r²SCAN's exchange–correlation kernel in the spins' response", "program": "dft", "known_error": "We haven't tested its orbital moments against measurements."}, "notes": ["Orbital moments are means over a site's atoms, within atomic spheres, in second variation, and positive where parallel to the atom's spin.", "The finest k-mesh has 729 points, with 44 empty bands and a smearing of 0.1 eV.", "The remaining notes are on the crystal's structure and ground state.", "r²SCAN puts the magnetic metals Cr, Fe and Co too low in energy beside many of their compounds, so one that has been made can seem unstable, most of all where that element is among its competing phases.", "r²SCAN can give a metal moments that are too large, or that the real one lacks, and can choose the wrong order."], "values": {"anisotropy_constant_MJ_per_m3": null, "spin_magnetisation_T": 0.37, "orbital_moments_μB": {"spins along a": {"Ti": -0.014, "Mn": 0.007, "Fe": 0.033}}}, "structure": {"cell": {"a": 6.085}, "sites": [["Ti", "8c", 0.25, 0.25, 0.25], ["Mn", "4a", 0, 0, 0], ["Fe", "4b", 0.5, 0.5, 0.5]], "relaxed_in": "r²SCAN", "starting_structure": "a calculated one from the Open Quantum Materials Database"}, "ground_state": {"method": "r²SCAN", "program": "dft", "energy_above_hull_meV_per_atom": 24, "magnetic_order": "ferrimagnetic"}, "notes_on_the_results": {"notes": ["Spin–orbit coupling is added to the collinear state by second variation. In r²SCAN the spin moments within atomic spheres are Ti −0.98, Mn 2.59, Fe 2.16 μB.", "The crystal and its order are cubic, so to second order in the coupling no direction is favoured. The fourth-order constant that is left isn't calculated. In a metal it is usually some hundredths of a MJ/m³, but can be much more where an atom has a large orbital moment."]}, "run_times": {"this_property": ["r²SCAN single point with force-theorem magnetic anisotropy (4 atoms, 9×9×9 k-mesh, spin-polarised): 19 s on 4 vCPUs (AMD EPYC)."]}}